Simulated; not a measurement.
{"formula": "TlPO3", "space_group": "P2_1/c", "property": "infrared spectrum", "method": {"name": "r²SCAN, from the harmonic vibrations at Γ and the Born charges", "program": "dft", "known_error": "In our tests of r²SCAN on 200 measured infrared and Raman lines of 41 crystals, half of the frequencies were within 1.6% and nine in ten within 7%, soft ones worst, but no intensity was compared with a measurement."}, "notes": ["By symmetry, the optical modes are 15Ag + 15Bg, seen in Raman spectra alone; and 14Au + 13Bu, seen in infrared spectra alone.", "Only a few kinds of bond are examined in naming a mode's motion, so it may also stretch others.", "The lines are at their harmonic, transverse frequencies. Stability away from Γ wasn't calculated. Intensities are areas, averaged over directions and for a mole of the formula as it's written. A relative one has the largest as 100, and is null where symmetry forbids the line. Brackets give the direction of the field that is absorbed. Only the main shares of the kinetic energy are given.", "The values leave out spin–orbit coupling.", "The remaining notes are on the crystal's structure and ground state.", "The gap in r²SCAN is typically 20 to 30% too narrow, by our tests.", "With spin–orbit coupling a gap in r²SCAN is usually too narrow, so it needn't be nearer the real one than the gap without."], "structure": {"cell": {"a": 6.299, "b": 4.273, "c": 13.092, "beta": 111.49}, "sites": [["Tl", "4e", 0.1861, 0.1615, 0.4103], ["P", "4e", 0.3585, 0.5068, 0.6819], ["O", "4e", 0.1457, 0.139, 0.1852], ["O", "4e", 0.3612, 0.6555, 0.5796], ["O", "4e", 0.4362, 0.7446, 0.282]], "relaxed_in": "r²SCAN", "starting_structure": "a calculated one from the Open Quantum Materials Database"}, "values": {"infrared_active_lines": 27, "strongest_line_cm-1": 1235, "its_intensity_km_per_mol": 791, "total_intensity_km_per_mol": 3314, "highest_polar_longitudinal_frequency_cm-1": 1296, "lines": [{"frequency_cm-1": 22, "symmetry": "Bg", "relative_intensity": null, "raman_active": true, "kinetic_energy": "Tl 63%, O 23%"}, {"frequency_cm-1": 28, "symmetry": "Ag", "relative_intensity": null, "raman_active": true, "kinetic_energy": "Tl 99%"}, {"frequency_cm-1": 28, "symmetry": "Bu (⊥ b)", "relative_intensity": 0, "raman_active": false, "kinetic_energy": "Tl 99%"}, {"frequency_cm-1": 31, "symmetry": "Bg", "relative_intensity": null, "raman_active": true, "kinetic_energy": "Tl 99%"}, {"frequency_cm-1": 36, "symmetry": "Au (∥ b)", "relative_intensity": 0, "raman_active": false, "kinetic_energy": "Tl 90%"}, {"frequency_cm-1": 42, "symmetry": "Bg", "relative_intensity": null, "raman_active": true, "kinetic_energy": "Tl 97%"}, {"frequency_cm-1": 48, "symmetry": "Ag", "relative_intensity": null, "raman_active": true, "kinetic_energy": "Tl 95%"}, {"frequency_cm-1": 51, "symmetry": "Ag", "relative_intensity": null, "raman_active": true, "kinetic_energy": "Tl 91%"}, {"frequency_cm-1": 54, "symmetry": "Au (∥ b)", "relative_intensity": 5, "raman_active": false, "kinetic_energy": "O 38%, Tl 37%, P 25%"}, {"frequency_cm-1": 63, "symmetry": "Bu (⊥ b)", "relative_intensity": 9, "raman_active": false, "kinetic_energy": "O 46%, Tl 28%, P 26%"}, {"frequency_cm-1": 63, "symmetry": "Ag", "relative_intensity": null, "raman_active": true, "kinetic_energy": "O 53%, P 35%"}, {"frequency_cm-1": 65, "symmetry": "Au (∥ b)", "relative_intensity": 0, "raman_active": false, "kinetic_energy": "Tl 79%, O 18%"}, {"frequency_cm-1": 73, "symmetry": "Bg", "relative_intensity": null, "raman_active": true, "kinetic_energy": "O 49%, Tl 28%, P 22%"}, {"frequency_cm-1": 74, "symmetry": "Au (∥ b)", "relative_intensity": 0, "raman_active": false, "kinetic_energy": "O 66%, Tl 21%"}, {"frequency_cm-1": 75, "symmetry": "Ag", "relative_intensity": null, "raman_active": true, "kinetic_energy": "O 81%, P 16%"}, {"frequency_cm-1": 85, "symmetry": "Bu (⊥ b)", "relative_intensity": 9, "raman_active": false, "kinetic_energy": "O 47%, Tl 28%, P 25%"}, {"frequency_cm-1": 99, "symmetry": "Bg", "relative_intensity": null, "raman_active": true, "kinetic_energy": "O 58%, P 32%"}, {"frequency_cm-1": 139, "symmetry": "Bg", "relative_intensity": null, "raman_active": true, "kinetic_energy": "O 83%"}, {"frequency_cm-1": 144, "symmetry": "Bu (⊥ b)", "relative_intensity": 1, "raman_active": false, "kinetic_energy": "O 93%"}, {"frequency_cm-1": 161, "symmetry": "Ag", "relative_intensity": null, "raman_active": true, "kinetic_energy": "O 100%"}, {"frequency_cm-1": 164, "symmetry": "Au (∥ b)", "relative_intensity": 2, "raman_active": false, "kinetic_energy": "O 100%"}, {"frequency_cm-1": 211, "symmetry": "Ag", "relative_intensity": null, "raman_active": true, "kinetic_energy": "O 94%"}, {"frequency_cm-1": 215, "symmetry": "Au (∥ b)", "relative_intensity": 0, "raman_active": false, "kinetic_energy": "O 94%"}, {"frequency_cm-1": 257, "symmetry": "Bg", "relative_intensity": null, "raman_active": true, "kinetic_energy": "O 100%"}, {"frequency_cm-1": 262, "symmetry": "Bu (⊥ b)", "relative_intensity": 0, "raman_active": false, "kinetic_energy": "O 100%"}, {"frequency_cm-1": 308, "symmetry": "Ag", "relative_intensity": null, "raman_active": true, "kinetic_energy": "O 89%"}, {"frequency_cm-1": 314, "symmetry": "Au (∥ b)", "relative_intensity": 0, "raman_active": false, "kinetic_energy": "O 88%"}, {"frequency_cm-1": 321, "symmetry": "Bu (⊥ b)", "relative_intensity": 2, "raman_active": false, "kinetic_energy": "O 89%"}, {"frequency_cm-1": 326, "symmetry": "Bg", "relative_intensity": null, "raman_active": true, "kinetic_energy": "O 89%"}, {"frequency_cm-1": 411, "symmetry": "Au (∥ b)", "relative_intensity": 0, "raman_active": false, "kinetic_energy": "O 63%, P 37%"}, {"frequency_cm-1": 411, "symmetry": "Ag", "relative_intensity": null, "raman_active": true, "kinetic_energy": "O 64%, P 36%"}, {"frequency_cm-1": 419, "symmetry": "Bu (⊥ b)", "relative_intensity": 10, "raman_active": false, "kinetic_energy": "O 94%"}, {"frequency_cm-1": 428, "symmetry": "Bg", "relative_intensity": null, "raman_active": true, "kinetic_energy": "O 97%"}, {"frequency_cm-1": 461, "symmetry": "Ag", "relative_intensity": null, "raman_active": true, "kinetic_energy": "O 50%, P 50%"}, {"frequency_cm-1": 463, "symmetry": "Au (∥ b)", "relative_intensity": 53, "raman_active": false, "kinetic_energy": "O 50%, P 50%"}, {"frequency_cm-1": 525, "symmetry": "Ag", "relative_intensity": null, "raman_active": true, "kinetic_energy": "O 87%"}, {"frequency_cm-1": 526, "symmetry": "Au (∥ b)", "relative_intensity": 0, "raman_active": false, "kinetic_energy": "O 88%"}, {"frequency_cm-1": 527, "symmetry": "Bu (⊥ b)", "relative_intensity": 19, "raman_active": false, "kinetic_energy": "O 76%, P 24%"}, {"frequency_cm-1": 541, "symmetry": "Bg", "relative_intensity": null, "raman_active": true, "kinetic_energy": "O 77%, P 23%"}, {"frequency_cm-1": 558, "symmetry": "Bu (⊥ b)", "relative_intensity": 1, "raman_active": false, "kinetic_energy": "O 64%, P 36%"}, {"frequency_cm-1": 559, "symmetry": "Bg", "relative_intensity": null, "raman_active": true, "kinetic_energy": "O 65%, P 35%"}, {"frequency_cm-1": 628, "symmetry": "Ag", "relative_intensity": null, "raman_active": true, "kinetic_energy": "O 60%, P 40%"}, {"frequency_cm-1": 629, "symmetry": "Au (∥ b)", "relative_intensity": 0, "raman_active": false, "kinetic_energy": "O 60%, P 40%"}, {"frequency_cm-1": 781, "symmetry": "Bu (⊥ b)", "relative_intensity": 19, "raman_active": false, "kinetic_energy": "P 64%, O 36%", "motion": "stretches P–O"}, {"frequency_cm-1": 786, "symmetry": "Bg", "relative_intensity": null, "raman_active": true, "kinetic_energy": "P 62%, O 37%", "motion": "stretches P–O"}, {"frequency_cm-1": 865, "symmetry": "Ag", "relative_intensity": null, "raman_active": true, "kinetic_energy": "O 89%", "motion": "stretches P–O"}, {"frequency_cm-1": 865, "symmetry": "Au (∥ b)", "relative_intensity": 67, "raman_active": false, "kinetic_energy": "O 89%", "motion": "stretches P–O"}, {"frequency_cm-1": 988, "symmetry": "Bu (⊥ b)", "relative_intensity": 47, "raman_active": false, "kinetic_energy": "O 89%", "motion": "stretches P–O"}, {"frequency_cm-1": 1001, "symmetry": "Bg", "relative_intensity": null, "raman_active": true, "kinetic_energy": "O 96%", "motion": "stretches P–O"}, {"frequency_cm-1": 1048, "symmetry": "Bu (⊥ b)", "relative_intensity": 58, "raman_active": false, "kinetic_energy": "O 79%, P 21%", "motion": "stretches P–O"}, {"frequency_cm-1": 1074, "symmetry": "Bg", "relative_intensity": null, "raman_active": true, "kinetic_energy": "O 70%, P 30%", "motion": "stretches P–O"}, {"frequency_cm-1": 1126, "symmetry": "Au (∥ b)", "relative_intensity": 0, "raman_active": false, "kinetic_energy": "O 70%, P 30%", "motion": "stretches P–O"}, {"frequency_cm-1": 1126, "symmetry": "Ag", "relative_intensity": null, "raman_active": true, "kinetic_energy": "O 70%, P 30%", "motion": "stretches P–O"}, {"frequency_cm-1": 1220, "symmetry": "Ag", "relative_intensity": null, "raman_active": true, "kinetic_energy": "O 55%, P 45%", "motion": "stretches P–O"}, {"frequency_cm-1": 1235, "symmetry": "Bu (⊥ b)", "relative_intensity": 100, "raman_active": false, "kinetic_energy": "O 52%, P 48%", "motion": "stretches P–O"}, {"frequency_cm-1": 1242, "symmetry": "Au (∥ b)", "relative_intensity": 17, "raman_active": false, "kinetic_energy": "O 55%, P 45%", "motion": "stretches P–O"}, {"frequency_cm-1": 1245, "symmetry": "Bg", "relative_intensity": null, "raman_active": true, "kinetic_energy": "O 52%, P 48%", "motion": "stretches P–O"}]}, "ground_state": {"method": "r²SCAN", "program": "dft", "energy_above_hull_meV_per_atom": 0, "magnetic_order": "none"}, "notes_on_the_results": {"notes": ["The Born charges, as means over directions and each element's atoms, are 1.77 for Tl, 3.59 for P and −1.79 for O. A line's dipole needn't follow from the mean Born charges, since their principal values run from −3.37 to −1.01 for O."]}, "run_times": {"this_property": ["r²SCAN DFPT Γ-point phonons, permittivity and Born charges with their ground state (20 atoms, 36 k-points, further k-points of its own for the field's response): 42 s on 16 vCPUs (AMD EPYC)."]}}